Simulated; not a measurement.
{"formula": "CuGaO2", "space_group": "R-3m", "property": "the electronic and static permittivities, Born charges and optical vibrations at Γ", "method": {"name": "the dielectric response, starting from the crystal as relaxed in PBE", "program": "our DFT code", "run_in": "PBE", "as_run": ["Our DFT code calculated the response to a field and the vibrations at Γ by perturbation theory in PBE, for the relaxed crystal."], "by_quantity": ["birefringence: PBE, of the electrons alone, at long wavelengths; in size", "refractive index: PBE, of the electrons alone, at long wavelengths"], "in_general": "Perturbation theory gives the electronic permittivity and, except in most magnets, the Born charges. Where it can't take the ground state's functional, another stands in. Harmonic vibrations give the ions' part. Against measurements, r²SCAN's electronic permittivity was typically 5% off (HSE06's 2%), at worst 31% high or 66% low, and the top frequency 3%. Across 120 crystals, r²SCAN's static permittivity was typically 4% off below 20, and 21% above. Our DFT code gives the electrons' response and force constants. A repeat uses VASP. Our own scripts take slopes where runs give only forces or Berry phases, impose symmetry and sum rules, find the modes, and apply Gonze and Lee's formulas.", "caveats": ["In our tests r²SCAN's ε∞ was 7% above measurement in GaAs, but 29% in Cu₂O, whose band edge has d states."]}, "notes": ["Our DFT code calculated the response to a field and the vibrations at Γ by perturbation theory in PBE, for the relaxed crystal."], "caution": "Some of these results are doubtful; see the notes after them.", "values": {"electronic_permittivity": 5.9, "static_permittivity": 10.8, "refractive_index": 2.428, "birefringence": 0.269, "lowest_optical_vibration_at_Γ_in_cm⁻¹": 127, "highest_vibration_at_Γ_without_the_longitudinal_shift_in_cm⁻¹": 676, "highest_vibration_at_Γ_with_the_longitudinal_shift_in_cm⁻¹": 705}, "structure": {"cell": {"a": 3.017, "c": 17.311}, "sites": [["Cu", "3a", 0, 0, 0], ["Ga", "3b", 0, 0, 0.5], ["O", "6c", 0, 0, 0.1079]], "relaxed_in": "PBE", "starting_structure": "a calculated one from the Materials Project"}, "notes_on_the_results": {"notes": ["Electronic permittivity ε∞, with the ions held: 6.32 in the plane of a and b and 5.04 along c, with a mean of 5.90. Well below the gap and above the vibrations, the mean gives a refractive index of 2.428, and the birefringence is 0.269, with the lower index for a field along c. In PBE, whose gaps are usually too narrow, the least direct gap is only 1.47 eV, so the index and the figures that follow from it may be too large. In our tests r²SCAN's ε∞ was 7% above measurement in GaAs, but 29% in Cu₂O, whose band edge has d states.", "Born charges in e, as means over directions: Cu +0.97 (principal values +0.64, +0.64 and +1.61), Ga +3.22 (principal values +2.74, +3.47 and +3.47), O −2.10.", "Static permittivity, with the ions free and the cell held: 12.4 in the plane of a and b and 7.59 along c, with a mean of 10.8. Of the 4.88 that the ions add to the mean, 3.95 comes from the vibration at 359 cm⁻¹ (kinetic energy 77% O and 22% Ga) and 0.75 from that at 586 cm⁻¹ (80% O and 15% Cu). The lowest vibration that adds 0.1 or more is at 330 cm⁻¹ (52% Ga and 47% Cu), and adds 0.11. The polar vibrations' mean frequency, weighted by what each adds and taken over inverse squares, is 377 cm⁻¹. That leaves out those under 330 cm⁻¹, which together add only 0.08.", "Optical vibrations at Γ, without the longitudinal shift, in cm⁻¹: 127* (×2), 330*, 345 (×2), 359* (×2), 586*, 676. Those marked * are infrared-active. The lowest one's kinetic energy is 60% Cu and 36% Ga, and the highest one's 100% O. With the field that a long polar wave brings, the highest frequency in any direction is 705 cm⁻¹, and that vibration's kinetic energy is 81% O and 11% Cu."], "on_the_method": {"caveats": ["In PBE, whose gaps are usually too narrow, the least direct gap is only 1.47 eV, so the index and the figures that follow from it may be too large."]}}, "run_times": {"this_calculation": ["Our DFT code, PBE DFPT Γ-point phonons, permittivity and Born charges with their ground state (4 atoms, 500 k-points, 600-point k-mesh for the field's response in a reduced basis): 72 s on 4 vCPUs (AMD EPYC)."]}}